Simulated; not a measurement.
{"formula": "Sc3Hf2Zr", "space_group": "P2_1/m", "property": "plasma frequency and Fermi velocity", "method": {"name": "r²SCAN", "program": "The DFT code and BoltzTraP2 26.3.1", "known_error": "In our tests on 28 metals, its plasma frequencies missed the measured ones by 13% in the median and were mostly too high, most of all in the magnets Fe and FeSn, at 1.7 and 2.6 times the measured."}, "notes": ["BoltzTraP2 interpolated the bands from 11742 irreducible k-points. The sums over the Fermi surface are at 300 K, without spin–orbit coupling. The plasma frequency is Drude's, unscreened. All electrons are taken to have one mean free path λ, which isn't calculated. Correlations that make electrons heavier are left out."], "structure": {"cell": {"a": 6.587, "b": 5.054, "c": 8.656, "beta": 102.1}, "sites": [["Sc", "2e", 0.0214, 0.25, 0.115], ["Sc", "2e", 0.3554, 0.25, 0.4458], ["Sc", "2e", 0.6876, 0.25, 0.7818], ["Hf", "2e", 0.5283, 0.25, 0.1087], ["Hf", "2e", 0.8638, 0.25, 0.4448], ["Zr", "2e", 0.198, 0.25, 0.7758]], "relaxed_in": "r²SCAN", "starting_structure": "a calculated one from the Alexandria database"}, "values": {"plasma_frequency_eV": 2.73, "rms_fermi_velocity_1e5_m_per_s": 2.17, "resistivity_times_mean_free_path_1e-16_ohm_m2": 16.1, "lowest_plasma_frequency_eV": 2.55, "highest_plasma_frequency_eV": 2.96, "resistivity_times_mean_free_path_along_best_axis_1e-16_ohm_m2": 12.8, "resistivity_times_mean_free_path_along_worst_axis_1e-16_ohm_m2": 19.5}, "ground_state": {"method": "r²SCAN", "program": "dft", "energy_above_hull_meV_per_atom": 26, "magnetic_order": "none"}, "notes_on_the_results": {"notes": ["The plasma frequency is 2.96 eV along b, 2.67 along [101] and 2.55 at 16° from [10−1], with a root mean square of 2.73. On their own k-mesh, these sums have 1.42 states per eV and atom at the Fermi level.", "The resistivity times λ is 12.8 × 10⁻¹⁶ Ω m² along b, 17.8 along [101] and 19.5 at 15° from [10−1], with a harmonic mean of 16.1."]}, "run_times": {"this_property": ["r²SCAN single point with band energies, 22 runs (12 atoms, 150 k-points): from 17 s (bands at 84 k-points) to 79 s (bands at 1,395 k-points) on 16 vCPUs (AMD EPYC), summing to 20 min.", "BoltzTraP2, band interpolation and Boltzmann transport, 4 runs (12 atoms, 16 bands): from 4 s (84 irreducible k-points) to 11 s (1,473 irreducible k-points) on 4 vCPUs (Intel Xeon), summing to 23 s.", "BoltzTraP2, band interpolation and Boltzmann transport, 2 runs (12 atoms, 16 bands): 52 s (4,185 irreducible k-points) and 8.0 min (11,742 irreducible k-points) on 32 vCPUs.", "Together these used 10 vCPU-hours."]}}